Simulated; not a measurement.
{"formula": "CsMoBr6", "space_group": "C2/c", "property": "orbital make-up of the electronic states", "method": {"name": "r²SCAN+U+rVV10 (U = 2.7 eV on Mo), with Löwdin's projections of the states", "program": "our DFT code", "known_error": "In our tests on eleven compounds of Cr to Ni, VASP's U, which acts on other orbitals than our DFT code's, gave the d states 1 to 9 points more of the valence edge, in one made the lowest empty state another band's, and moved the d states' centre up by up to 0.4 eV and the anion's p down by up to 0.6 in the five where those were compared, while another choice of orbitals often changes a share by 10 to 60% of itself."}, "notes": ["Our DFT code projects the states on free atoms' orbitals, made orthogonal by Löwdin's method, and our own script averages over energy, so counts and shares are approximate.", "A shell's centre is the mean energy of the middle 80% of its filled states, over all its element's atoms, and its marks are the means around their 10% and 90% points. Its count includes its share of the bonds, so a formally empty shell has one too.", "Energies are from the valence-band top, and states are counted down to −17 eV. A shell may have gaps between its marks, so its centre is a mean and needn't be a level. Weight in a distant band can pull a mark far out, and the centre too.", "The U lowers the filled states of the shell that it acts on and raises the empty ones, so these figures depend on its size.", "The shares of the highest filled and the lowest empty state are means over any states that are degenerate with them. Those within 0.3 eV can differ, since a flatter band nearby can outweigh that state.", "The rest of the states lies in shells that aren't named, such as most elements' outer s, or in no orbital, as between the atoms. Most metals' empty p shells aren't projected on, so their neighbours' counts and shares take in part of that weight.", "The empty d shell of Cs isn't projected on, so the other atoms' shares take in part of that weight.", "These states are calculated without spin–orbit coupling, which would split Br 4p and Cs 5p.", "The remaining notes are on the crystal's structure and ground state.", "r²SCAN+U+rVV10 can choose the wrong magnetic order, or give one to a crystal that really has none."], "caution": "The crystal's structure or ground state is in some doubt; see the notes after the results.", "values": {"filled_shells": {"Cs 5p": {"electrons_per_atom": 6.0, "centre_eV": -6.71, "lower_mark_eV": -6.8, "upper_mark_eV": -6.4}, "Mo 4d": {"electrons_per_atom": 4.6, "centre_eV": null, "lower_mark_eV": null, "upper_mark_eV": -1.2}, "Br 4p": {"electrons_per_atom": 5.3, "centre_eV": -1.77, "lower_mark_eV": -3.7, "upper_mark_eV": -0.4}}, "shares_within_0.3_eV_of_the_valence_band_top_percent": {"Br 4p": 88, "Mo 4d": 11, "the rest": 1}, "shares_within_0.3_eV_of_the_conduction_band_bottom_percent": {"Mo 4d": 53, "Br 4p": 45, "the rest": 2}, "shares_of_the_highest_filled_state_percent": {"Br 4p": 77, "Mo 4d": 21, "the rest": 2}, "shares_of_the_lowest_empty_state_percent": {"Mo 4d": 59, "Br 4p": 40, "the rest": 2}, "other_spins_edge_below_the_valence_band_top_eV": 0.24, "other_spins_edge_above_the_conduction_band_bottom_eV": 1.5, "top_and_bottom_have_opposite_spins": false}, "structure": {"cell": {"a": 12.406, "b": 6.51, "c": 12.789, "beta": 101.36}, "sites": [["Cs", "4e", 0, 0.0946, 0.25], ["Mo", "4c", 0.25, 0.25, 0], ["Br", "8f", 0.0756, 0.4008, 0.897], ["Br", "8f", 0.1477, 0.0675, 0.536], ["Br", "8f", 0.2124, 0.4155, 0.1674]], "relaxed_in": "r²SCAN+U+rVV10 (U = 2.7 eV on Mo)", "starting_structure": "a calculated one from the Alexandria database"}, "ground_state": {"method": "r²SCAN+U+rVV10", "program": "our DFT code", "energy_above_hull_meV_per_atom": 88, "magnetic_order": "ferromagnetic", "kind_of_order_is_decided_in_this_method": false}, "notes_on_the_results": {"notes": ["Part of Mo 4d lies far down, among the s bands, which pull its lower mark down to −7.1 eV, and can pull its centre too, which comes out at −3.36 eV, so neither is given as a value.", "The highest energy at which Cs 5p holds most of the states is −6.59 eV, and the next band begins 2.25 eV above that.", "The remaining notes are on the crystal's structure and ground state.", "The magnetic order is undecided, since the lowest states are too close to rank with confidence.", "The gap depends on the order: in r²SCAN+U+rVV10 and on the same k-points, another state, with opposed spins and no net moment, has a gap that is 0.12 eV wider.", "The electrons with a U may settle in several states, and this is the lowest that a search found in this cell.", "The gap in r²SCAN+U+rVV10 may be too narrow, but a U on Mo or W can also open a gap in a crystal that is really a metal."]}, "run_times": {"this_property": ["Our DFT code, r²SCAN+U+rVV10 single point with density of states (16 atoms, 75 k-points, 500-point k-mesh for the density of states, spin-polarised): 3.0 min on 16 vCPUs (Intel Xeon)."]}}